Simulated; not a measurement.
{"material": "amorphous SiO₂/largely crystalline HfO₂ with an oxide layer of 75% Ba and 25% Gd", "family": "dipole layers between amorphous silica and largely crystalline hafnia", "design": {"dopant": "Gd", "codopant": "Ba", "share": 75}, "added_cations_1e14_per_cm2": {"Ba": 5.44, "Gd": 1.81}, "method": "Learned potentials made this structure. NEP89 quenched the two films, and PET-MAD relaxed them, and then, with every mass set to 25 u, melted the middle of the stack at 5000 K, held it at 3200 K for 4.5 ps, cooled it to 1400 K in 9 ps and then to 100 K, and relaxed it. r²SCAN in VASP at 420 eV (PAW, Γ point, dipole correction) then relaxed it for up to 12 steps, towards 0.12 eV/Å. Atoms tagged 0 stayed where the potentials put them, and those tagged 2 moved as one body. A threshold shift is the vacuum step of a blank, which is the same stack with a layer of HfO₂, less this stack's. The learned potential is poor for open 4f shells, so it melted Y in place of Gd, and only the DFT relaxation tells the two apart. There Gd is trivalent, with its 4f electrons held in the core, so their levels are left out of the gap. Our DFT code has no PAW file of Eu, Gd or Yb with 4f in the core, so VASP calculated these cells. The undoped ones are our DFT code's.", "check_against_measurements": "This method missed its check: for six elements, differences between mean shifts were 0.32 V off, where 0.25 was allowed and predicting no change gives 0.44. That supports a large change's direction, and not its size. The other quantities are unchecked. No measured shift was compared for Ba. Measured with Gd alone, in other stacks: about −0.35 V from a cap of unknown dose, though +0.11 V without the gate's silicon overlayer (Caraveo-Frescas et al., Applied Physics Letters, 2012).", "limits": "There is no silicon channel, gate metal or fixed charge, and the layer was put at the interface by hand. The potentials have no explicit long-range electrostatics. PET-MAD's energies favour large dipoles more than r²SCAN's do, so it probably exaggerates differences between layers. The slab's free faces can set its gap. The melt's height is fixed by an assumed volume for each oxide, which the added thickness mostly repeats.", "note": "This is one small glass. Its step scatters from glass to glass by 0.6 to 1.2 V, depending on the layer, so only the mean of many is a prediction. A state's shares are of its weight inside VASP's PAW spheres, and another division would give other shares.", "zero_of_the_shifts": "The blank only adds HfO₂ to HfO₂, which should shift nothing, yet its vacuum step lies 0.26 ± 0.05 V from that of the stack with no layer, for an unknown cause. So the zero of these shifts is unsure by about that much, and those from the blank were mostly more negative than the measured ones.", "threshold_shift_of_all_cells_V": {"mean": -1.005, "standard_error": 0.079, "cells": 126, "mean_from_the_stack_with_no_layer": -0.74}, "r2SCAN": {"vacuum_step_hafnia_less_silica_eV": 0.318, "slab_gap_eV": 3.501, "highest_filled_state_shares": {"O": 0.95, "Si": 0.0, "Hf": 0.05, "Ba": 0.0, "Gd": 0.0}, "lowest_empty_state_shares": {"O": 0.45, "Si": 0.11, "Hf": 0.09, "Ba": 0.17, "Gd": 0.18}, "threshold_shift_V": -1.7, "largest_force_left_eV_per_angstrom": 0.156, "dopants": {"Ba": {"effective_coordination_number": 4.22, "oxygen_bond_angstrom": 2.607, "share_of_its_oxygens_on_Si": 0.42, "share_of_its_oxygens_on_Hf": 0.53}, "Gd": {"effective_coordination_number": 4.71, "oxygen_bond_angstrom": 2.224, "share_of_its_oxygens_on_Si": 0.2, "share_of_its_oxygens_on_Hf": 0.7}}, "Si_O_Si_bridges": 45, "oxygens_on_one_Si": 6, "O_O_bonds": 0}, "structure_from_the_learned_potentials": {"cell_angstrom": [10.5, 10.5, 30.0], "elements": "O O O O O O O O Si O Si O O O Si O Si O O Si O Si O O Si Si Si O O O Si O O O Si O Si O O O Si O O O O O O O O Si Si Si Si O Si O O O O Si O O Si O Si O Si O O O Si Si Hf O O Hf Hf O O O O Hf O O O O O Hf O Hf O O O O Hf O O Hf O Hf O Hf O O O O O O Hf O O O O Hf Hf Hf O Hf O O Hf O O O Hf O Hf O O O Hf Hf O O Hf O Hf O O O Hf O Hf O Ba Ba O O O O O O Gd Ba Ba Ba Ba O O O Gd", "tags": "00101010110110110010100000011110010101010110100010100010111100111010101121212222121221211112112121121212221122221211212211212212212211211112121111111111111111111", "positions_angstrom": [[5.346, 7.885, 5.704], [6.791, 5.822, 6.104], [6.822, 10.289, 10.564], [0.037, 2.566, 6.92], [6.504, 5.132, 13.519], [3.437, 4.273, 8.339], [9.072, 5.248, 12.89], [1.665, 0.792, 5.952], [3.88, 8.988, 11.66], [9.265, 0.93, 10.327], [1.586, 2.216, 6.714], [7.238, 4.858, 10.04], [2.441, 8.242, 11.946], [2.336, 8.826, 7.45], [8.106, 0.095, 9.558], [1.754, 3.407, 10.15], [7.77, 0.373, 6.552], [4.191, 5.452, 6.08], [7.894, 2.864, 13.014], [1.474, 7.513, 7.926], [7.153, 0.291, 13.252], [8.383, 5.905, 6.374], [7.542, 0.557, 8.148], [5.347, 9.317, 7.9], [9.937, 8.491, 6.164], [5.214, 8.133, 9.015], [2.143, 9.734, 6.089], [0.82, 4.29, 12.323], [4.952, 8.515, 12.709], [4.072, 8.528, 10.068], [10.319, 0.322, 11.428], [5.153, 6.782, 8.099], [8.458, 3.424, 8.239], [5.551, 2.08, 12.117], [2.932, 2.97, 9.154], [3.698, 0.145, 11.66], [5.375, 6.476, 6.502], [7.91, 8.439, 12.222], [8.534, 5.994, 7.999], [3.009, 2.668, 12.334], [9.028, 3.075, 6.741], [8.244, 4.231, 15.278], [9.807, 4.935, 10.178], [8.937, 9.77, 6.253], [0.235, 6.884, 11.726], [9.098, 7.178, 5.627], [3.725, 9.862, 5.648], [1.899, 6.135, 7.147], [8.6, 9.014, 9.638], [8.52, 4.809, 9.109], [7.404, 8.741, 10.732], [2.922, 4.879, 6.908], [5.168, 9.394, 6.272], [10.449, 7.977, 7.618], [8.273, 9.602, 13.323], [0.84, 8.941, 5.385], [6.408, 7.683, 10.059], [0.547, 9.509, 10.818], [9.668, 10.336, 12.852], [1.531, 2.983, 11.692], [6.382, 10.398, 5.838], [2.355, 1.893, 8.1], [1.165, 8.004, 10.975], [4.118, 2.29, 10.019], [6.661, 1.847, 13.28], [8.192, 1.866, 6.044], [4.105, 1.696, 11.545], [2.261, 3.598, 6.116], [1.576, 7.359, 9.537], [8.988, 4.465, 5.889], [10.182, 5.34, 11.698], [7.905, 4.378, 13.679], [3.959, 2.446, 24.19], [1.663, 9.53, 18.999], [2.67, 4.2, 24.56], [5.524, 7.725, 19.149], [1.293, 4.198, 23.09], [0.171, 9.449, 22.794], [7.951, 5.942, 22.6], [7.945, 9.443, 22.599], [1.574, 0.67, 21.036], [3.955, 9.446, 24.191], [6.868, 6.032, 18.824], [5.424, 5.947, 22.792], [5.11, 7.696, 24.611], [4.094, 4.213, 20.745], [2.697, 9.447, 22.608], [5.513, 4.263, 19.216], [4.09, 7.738, 20.657], [0.418, 4.149, 19.056], [6.964, 2.546, 18.906], [7.915, 7.695, 24.552], [4.108, 0.704, 20.756], [5.529, 4.073, 17.096], [1.292, 7.699, 23.092], [9.315, 7.679, 20.542], [2.664, 0.697, 24.562], [2.993, 9.489, 20.565], [1.535, 7.734, 20.915], [3.961, 5.946, 24.188], [1.705, 2.231, 18.994], [6.544, 4.198, 23.085], [9.338, 0.688, 20.847], [10.356, 7.699, 24.615], [5.111, 4.197, 24.613], [2.667, 7.7, 24.564], [4.391, 2.469, 18.973], [9.666, 2.301, 18.849], [9.204, 9.446, 24.183], [2.701, 5.95, 22.607], [0.173, 2.449, 22.794], [5.42, 9.449, 22.795], [1.566, 4.142, 20.867], [9.206, 2.448, 24.184], [5.584, 0.684, 19.174], [0.292, 0.695, 19.489], [5.107, 0.698, 24.615], [3.019, 2.45, 20.532], [7.914, 0.699, 24.548], [10.354, 0.698, 24.612], [0.332, 7.63, 19.145], [6.835, 0.725, 20.87], [7.917, 4.2, 24.561], [6.807, 7.676, 20.906], [6.537, 0.698, 23.083], [7.948, 2.456, 22.6], [8.183, 9.426, 20.445], [0.176, 5.95, 22.799], [10.358, 4.196, 24.614], [4.353, 5.95, 18.944], [1.29, 0.698, 23.09], [9.205, 5.946, 24.186], [5.985, 2.027, 14.715], [9.341, 4.208, 20.534], [6.54, 7.698, 23.082], [1.634, 5.983, 19.019], [2.975, 5.954, 20.495], [4.276, 9.54, 18.909], [0.814, 7.856, 17.066], [2.699, 2.444, 22.608], [8.21, 5.936, 20.356], [5.421, 2.449, 22.794], [8.249, 2.477, 20.459], [6.818, 4.243, 20.881], [5.382, 5.372, 11.295], [10.339, 9.929, 16.136], [6.832, 9.409, 18.973], [9.65, 5.918, 18.669], [4.967, 7.921, 17.041], [5.775, 0.873, 17.164], [9.65, 9.578, 18.81], [0.745, 1.583, 11.811], [6.947, 2.616, 16.647], [3.104, 2.454, 16.726], [6.285, 6.154, 15.922], [10.445, 5.681, 15.856], [5.305, 9.874, 15.111], [2.59, 10.357, 16.035], [0.92, 3.98, 17.115], [8.343, 9.029, 14.8], [2.908, 8.754, 17.291]]}, "structure_after_r2SCAN": {"cell_angstrom": [10.5, 10.5, 30.0], "elements": "O O O O O O O O Si O Si O O O Si O Si O O Si O Si O O Si Si Si O O O Si O O O Si O Si O O O Si O O O O O O O O Si Si Si Si O Si O O O O Si O O Si O Si O Si O O O Si Si Hf O O Hf Hf O O O O Hf O O O O O Hf O Hf O O O O Hf O O Hf O Hf O Hf O O O O O O Hf O O O O Hf Hf Hf O Hf O O Hf O O O Hf O Hf O O O Hf Hf O O Hf O Hf O O O Hf O Hf O Ba Ba O O O O O O Gd Ba Ba Ba Ba O O O Gd", "tags": "00101010110110110010100000011110010101010110100010100010111100111010101121212222121221211112112121121212221122221211212211212212212211211112121111111111111111111", "positions_angstrom": [[5.346, 7.885, 5.704], [6.791, 5.822, 6.104], [6.781, 10.258, 10.544], [0.037, 2.566, 6.92], [6.446, 5.14, 13.392], [3.437, 4.273, 8.339], [9.038, 5.299, 12.811], [1.665, 0.792, 5.952], [3.886, 9.001, 11.636], [9.235, 0.905, 10.358], [1.586, 2.216, 6.714], [7.238, 4.853, 10.033], [2.455, 8.241, 11.939], [2.336, 8.826, 7.45], [8.081, 0.081, 9.57], [1.744, 3.383, 10.144], [7.77, 0.373, 6.552], [4.191, 5.452, 6.08], [7.923, 2.905, 12.892], [1.474, 7.513, 7.926], [7.205, 0.312, 13.187], [8.383, 5.905, 6.374], [7.542, 0.557, 8.148], [5.347, 9.317, 7.9], [9.937, 8.491, 6.164], [5.214, 8.133, 9.015], [2.143, 9.734, 6.089], [0.801, 4.275, 12.301], [4.993, 8.536, 12.643], [4.061, 8.549, 10.04], [10.312, 0.296, 11.444], [5.153, 6.782, 8.099], [8.458, 3.424, 8.239], [5.573, 2.049, 12.049], [2.932, 2.97, 9.154], [3.663, 0.152, 11.616], [5.375, 6.476, 6.502], [7.909, 8.411, 12.21], [8.534, 5.994, 7.999], [3.012, 2.663, 12.312], [9.028, 3.075, 6.741], [8.209, 4.317, 15.166], [9.825, 4.94, 10.14], [8.937, 9.77, 6.253], [0.266, 6.874, 11.707], [9.098, 7.178, 5.627], [3.725, 9.862, 5.648], [1.899, 6.135, 7.147], [8.572, 8.999, 9.629], [8.52, 4.809, 9.109], [7.378, 8.712, 10.737], [2.922, 4.879, 6.908], [5.168, 9.394, 6.272], [10.449, 7.977, 7.618], [8.256, 9.571, 13.322], [0.84, 8.941, 5.385], [6.394, 7.658, 10.048], [0.552, 9.505, 10.796], [9.682, 10.273, 12.859], [1.518, 2.963, 11.691], [6.382, 10.398, 5.838], [2.355, 1.893, 8.1], [1.18, 8.005, 10.97], [4.122, 2.293, 10.0], [6.714, 1.868, 13.197], [8.192, 1.866, 6.044], [4.112, 1.69, 11.523], [2.261, 3.598, 6.116], [1.596, 7.358, 9.529], [8.988, 4.465, 5.889], [10.179, 5.345, 11.67], [7.862, 4.418, 13.578], [3.862, 2.688, 23.988], [1.53, 9.766, 18.798], [2.573, 4.441, 24.358], [5.419, 7.957, 19.013], [1.197, 4.44, 22.888], [0.074, 9.69, 22.591], [7.854, 6.183, 22.397], [7.849, 9.685, 22.397], [1.46, 0.905, 20.838], [3.859, 9.688, 23.988], [6.761, 6.263, 18.657], [5.328, 6.189, 22.59], [5.013, 7.938, 24.409], [3.974, 4.455, 20.566], [2.601, 9.688, 22.405], [5.393, 4.498, 19.07], [3.968, 7.973, 20.485], [0.306, 4.397, 18.882], [6.804, 2.74, 18.81], [7.819, 7.936, 24.349], [3.978, 0.936, 20.557], [5.486, 4.285, 16.954], [1.196, 7.941, 22.89], [9.191, 7.915, 20.342], [2.568, 0.938, 24.359], [2.858, 9.717, 20.374], [1.417, 7.99, 20.718], [3.864, 6.188, 23.986], [1.575, 2.462, 18.813], [6.448, 4.439, 22.883], [9.225, 0.936, 20.652], [10.259, 7.94, 24.413], [5.015, 4.438, 24.41], [2.571, 7.941, 24.361], [4.261, 2.718, 18.817], [9.527, 2.54, 18.645], [9.107, 9.688, 23.98], [2.604, 6.192, 22.404], [0.077, 2.69, 22.592], [5.323, 9.69, 22.593], [1.459, 4.383, 20.66], [9.109, 2.689, 23.981], [5.445, 0.911, 19.053], [0.171, 0.94, 19.307], [5.01, 0.939, 24.412], [2.891, 2.694, 20.349], [7.817, 0.941, 24.346], [10.258, 0.939, 24.41], [0.202, 7.87, 18.98], [6.727, 0.946, 20.706], [7.82, 4.441, 24.358], [6.703, 7.915, 20.713], [6.44, 0.94, 22.88], [7.851, 2.697, 22.397], [8.072, 9.672, 20.262], [0.08, 6.191, 22.597], [10.262, 4.437, 24.412], [4.247, 6.188, 18.78], [1.194, 0.94, 22.888], [9.109, 6.187, 23.983], [6.043, 2.105, 14.615], [9.228, 4.439, 20.332], [6.443, 7.94, 22.88], [1.518, 6.247, 18.837], [2.865, 6.196, 20.312], [4.157, 9.74, 18.74], [0.645, 8.082, 16.891], [2.602, 2.686, 22.406], [8.1, 6.169, 20.18], [5.325, 2.69, 22.592], [8.144, 2.711, 20.296], [6.715, 4.494, 20.696], [5.317, 5.368, 11.231], [10.285, 10.186, 16.004], [6.704, 9.657, 18.812], [9.538, 6.146, 18.484], [4.931, 8.105, 16.874], [5.588, 1.112, 17.046], [9.527, 9.821, 18.644], [0.736, 1.562, 11.828], [6.93, 2.792, 16.58], [3.032, 2.653, 16.599], [6.335, 6.372, 15.842], [10.292, 5.943, 15.738], [5.22, 10.068, 15.087], [2.52, 10.488, 15.847], [0.835, 4.242, 16.96], [8.3, 8.994, 14.793], [2.802, 8.858, 17.128]]}, "run_times": ["melt and quench of 2 cells with the learned potential PET-MAD, 64 runs (161 atoms): 1,948 to 7,378 s each on 4 vCPUs (AMD EPYC, Intel Xeon).", "r²SCAN relaxation in VASP, 126 runs (161 atoms): 1,208 to 7,001 s each on 16 vCPUs (AMD EPYC, Intel Xeon).", "HSE06 single point in VASP, 4 runs (161 atoms): 1,937 to 2,268 s each on 16 vCPUs (AMD EPYC)."]}